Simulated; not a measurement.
{"formula": "HoFe6Ga6", "space_group": "Immm", "property": "orbital make-up of the electronic states", "method": {"name": "r²SCAN, with Löwdin's projections of the states", "program": "our DFT code", "known_error": "In our tests on 61 crystals, our DFT code and VASP agreed within 0.05 eV on a centre and 1 point on a share nine times in ten, but another choice of orbitals often changes a share by 10 to 60% of itself, and typically moves a centre by 0.1 eV, or by 0.3 for an early metal's d and 0.7 for a metal's p."}, "notes": ["Our DFT code projects the states on free atoms' orbitals, made orthogonal by Löwdin's method, and our own script averages over energy, so counts and shares are approximate.", "A shell's centre is the mean energy of the middle 80% of its filled states, over all its element's atoms, and its marks are the means around their 10% and 90% points. Its count includes its share of the bonds, so a formally empty shell has one too.", "Energies are from the Fermi level, and states are counted down to −12 eV, or −17 for Ho 5d, Ga 4s and Ga 4p. A shell may have gaps between its marks, so its centre is a mean and needn't be a level. Weight in a distant band can pull a mark far out, and the centre too.", "Densities of states are of both spins, and are converged to about 5%, except beside narrow peaks and in dips. Those at the Fermi level are averaged over about 0.1 eV, so beside a steep edge they take in its tail.", "The rest of the states lies in shells that aren't named, such as most elements' outer s, or in no orbital, as between the atoms. Most metals' empty p shells aren't projected on, so their neighbours' counts and shares take in part of that weight.", "The d shell of Ho is wide enough to take in part of the neighbours' states, so its weight in the filled states and at the Fermi level can be too high.", "The remaining notes are on the crystal's structure and ground state.", "Ho is calculated as trivalent, with its 4f electrons held in the core, so their moment and levels are left out. Its PAW file is pslibrary's, regenerated with an added f projector that was set by agreement with VASP.", "r²SCAN can give a metal moments that are too large, or that the real one lacks, and can choose the wrong order."], "structure": {"cell": {"a": 5.003, "b": 8.536, "c": 8.606}, "sites": [["Ho", "2a", 0, 0, 0], ["Fe", "4h", 0, 0.258, 0.5], ["Fe", "8k", 0.25, 0.25, 0.25], ["Ga", "4g", 0, 0.3332, 0], ["Ga", "4i", 0, 0, 0.3453], ["Ga", "4j", 0.5, 0, 0.1869]], "relaxed_in": "r²SCAN", "starting_structure": "a calculated one from the Materials Project"}, "values": {"filled_shells": {"Ho 5d": {"electrons_per_atom": 2.5, "centre_eV": -2.83, "lower_mark_eV": -7.0, "upper_mark_eV": -0.5}, "Fe 3d": {"electrons_per_atom": 6.8, "centre_eV": -2.47, "lower_mark_eV": -4.3, "upper_mark_eV": -0.8}, "Ga 4s": {"electrons_per_atom": 1.2, "centre_eV": -6.66, "lower_mark_eV": -9.8, "upper_mark_eV": -2.4}, "Ga 4p": {"electrons_per_atom": 2.3, "centre_eV": -3.52, "lower_mark_eV": -8.0, "upper_mark_eV": -0.8}}, "states_at_the_fermi_level_per_eV_per_atom": 0.4, "mean_states_per_eV_per_atom_in_ranges_from_the_fermi_level": {"−1.5 to 0 eV": 0.74, "−0.3 to 0 eV": 0.46, "0 to 0.3 eV": 0.46, "0 to 1.5 eV": 0.51}, "shares_at_the_fermi_level_percent": {"Fe 3d": 56, "Ga 4p": 30, "Ho 5d": 7, "Ga 4s": 3, "the rest": 4}, "states_at_the_fermi_level_per_eV_per_atom_of_its_element": {"Ho 5d": 0.37, "Fe 3d": 0.48, "Ga 4s": 0.024, "Ga 4p": 0.26}}, "ground_state": {"method": "r²SCAN", "program": "our DFT code", "energy_above_hull_meV_per_atom": 0, "magnetic_order_without_4f_moments": "ferromagnetic"}, "notes_on_the_results": {"notes": ["Within 1.5 eV of the Fermi level the density of states, per eV and atom and averaged over about 0.1 eV, is highest (1.12) at the lower end of that range. Within 1.5 eV of the Fermi level it is lowest (0.40) at the Fermi level."]}, "run_times": {"this_property": ["Our DFT code, r²SCAN single point with density of states (13 atoms, 8×8×8 k-mesh, 15×15×15 k-mesh for the density of states, spin-polarised): 2.6 min on 16 vCPUs (AMD EPYC)."]}}